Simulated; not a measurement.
{"formula": "K2HgZnF6", "space_group": "Fm-3m", "property": "Bader charges", "method": {"name": "r²SCAN, with Bader's analysis of the density", "program": "our DFT code", "known_error": "In our tests on over 100 crystals, our DFT code's and VASP's mean charges of an element differed by 0.01 e in the median, and by about 0.3 e at most, in perchlorates, where our DFT code's match a calculation with all the electrons."}, "notes": ["A Bader charge is not an oxidation state: in a salt it's usually smaller, and in an alloy it also counts how the atoms share the space.", "Our own script averages the atoms' charges, and gives any maximum of the density on a bond between two like atoms of a non-metal or metalloid to those atoms.", "The values leave out spin–orbit coupling.", "The remaining notes are on the crystal's structure and ground state.", "The gap of a halide in r²SCAN is typically 25 to 35% too narrow, by our tests."], "structure": {"cell": {"a": 8.548}, "sites": [["K", "8c", 0.25, 0.25, 0.25], ["Hg", "4a", 0, 0, 0], ["Zn", "4b", 0.5, 0.5, 0.5], ["F", "24e", 0.2654, 0, 0]], "relaxed_in": "r²SCAN", "starting_structure": "a calculated one from the Alexandria database"}, "values": {"mean_charges_e": {"K": 0.91, "Hg": 1.31, "Zn": 1.53, "F": -0.78}, "mean_basin_volumes_Å3": {"K": 20.1, "Hg": 17.2, "Zn": 8.2, "F": 15.1}}, "ground_state": {"method": "r²SCAN", "program": "our DFT code", "energy_above_hull_meV_per_atom": 25, "magnetic_order": "none"}, "run_times": {"this_property": ["Our DFT code, r²SCAN single point with Bader charges (10 atoms, 6×6×6 k-mesh): 9 s on 4 vCPUs (Intel Xeon)."]}}